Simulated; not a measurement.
{"formula": "Pd8Sn", "space_group": "I4/mmm", "property": "plasma frequency and Fermi velocity", "method": {"name": "r²SCAN", "program": "The DFT code and BoltzTraP2 26.3.1", "known_error": "In our tests on 28 metals, its plasma frequencies missed the measured ones by 13% in the median and were mostly too high, most of all in the magnets Fe and FeSn, at 1.7 and 2.6 times the measured."}, "notes": ["BoltzTraP2 interpolated the bands from 2418 irreducible k-points. The sums over the Fermi surface are at 300 K, without spin–orbit coupling. The plasma frequency is Drude's, unscreened. All electrons are taken to have one mean free path λ, which isn't calculated. Correlations that make electrons heavier are left out."], "values": {"plasma_frequency_eV": 5.45, "rms_fermi_velocity_1e5_m_per_s": 3.99, "resistivity_times_mean_free_path_1e-16_ohm_m2": 8.21, "lowest_plasma_frequency_eV": 5.19, "highest_plasma_frequency_eV": 5.92, "resistivity_times_mean_free_path_along_best_axis_1e-16_ohm_m2": 6.94, "resistivity_times_mean_free_path_along_worst_axis_1e-16_ohm_m2": 9.03}, "structure": {"cell": {"a": 8.348, "c": 3.967}, "sites": [["Pd", "8h", 0.333, 0.333, 0], ["Pd", "8i", 0.3341, 0, 0], ["Sn", "2a", 0, 0, 0]], "relaxed_in": "r²SCAN", "starting_structure": "a calculated one from the Alexandria database"}, "ground_state": {"method": "r²SCAN", "program": "dft", "energy_above_hull_meV_per_atom": 1, "magnetic_order": "none"}, "notes_on_the_results": {"notes": ["The plasma frequency is 5.19 eV in the ab plane and 5.92 along c, with a root mean square of 5.45.", "The resistivity times λ is 9.03 × 10⁻¹⁶ Ω m² in the ab plane and 6.94 along c, with a harmonic mean of 8.21."]}, "run_times": {"this_property": ["r²SCAN single point with band energies (9 atoms, 320 k-points, bands at 78 k-points): 18 s on 4 vCPUs (AMD EPYC).", "r²SCAN single point with band energies, 10 runs (9 atoms, 320 k-points): from 9 s (bands at 159 k-points) to 21 s (bands at 997 k-points) on 16 vCPUs, summing to 2.7 min.", "BoltzTraP2, band interpolation and Boltzmann transport, 5 runs (9 atoms, 8 bands): from 12 s (357 irreducible k-points) to 41 s (2,418 irreducible k-points) on 4 vCPUs, summing to 98 s.", "Together these used 50 vCPU-minutes."]}}